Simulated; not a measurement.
{"formula": "C3H7Br2NO2Pb", "space_group": "P2_1/c", "property": "effective masses", "method": {"name": "r²SCAN+rVV10 without spin–orbit coupling or phonons, as the bare bands' conductivity masses, averaged over each edge's carriers at 300 K", "program": "The DFT code and BoltzTraP2 26.3.1", "known_error": "Without spin–orbit coupling, masses in compounds of Tl, Pb, Bi, Po or At can be far off, and in our tests on two lead chalcogenides were about four times the measured ones or more."}, "notes": ["A carrier's mass is the harmonic mean over directions.", "The distance to the next band is the least at one k-point, among the states within 0.1 eV of the edge.", "Spin–orbit coupling on its heavy atoms can change the masses markedly.", "Coordinates of k are in the reciprocal axes of the conventional cell.", "The remaining notes are on the crystal's structure and ground state.", "The gap in r²SCAN+rVV10 is typically 20 to 30% too narrow, by our tests.", "With spin–orbit coupling a gap in r²SCAN+rVV10 is usually too narrow, so it needn't be nearer the real one than the gap without."], "values": {"electron_mass_mₑ": 0.39, "electron_masses_by_direction_mₑ": {"along a": 0.15, "along b": 1.5, "normal to the ab plane": 2.7}, "electron_density_of_states_mass_mₑ": 0.8, "effective_density_of_conduction_states_at_300_K_per_cm3": 1.8e+19, "conduction_bottom_at": "zone-boundary point k = (0.5, 0, 0)", "distance_to_the_next_conduction_band_eV": 0.0, "hole_mass_mₑ": 0.56, "hole_masses_by_direction_mₑ": {"at 4° from a": 0.22, "at 4° from the normal to the ab plane": 1.6, "along b": 8.1}, "hole_density_of_states_mass_mₑ": 1.2, "effective_density_of_valence_states_at_300_K_per_cm3": 3.2e+19, "valence_top_at": "zone-boundary point k = (0.5, 0, 0)", "distance_to_the_next_valence_band_eV": 0.0}, "structure": {"cell": {"a": 5.984, "b": 16.506, "c": 8.263, "beta": 100.39}, "sites": [["N", "4e", 0.1278, 0.1001, 0.3018], ["H", "4e", 0.0098, 0.7027, 0.1056], ["H", "4e", 0.0842, 0.0531, 0.2202], ["H", "4e", 0.1368, 0.5818, 0.9639], ["H", "4e", 0.1613, 0.6678, 0.2969], ["H", "4e", 0.2099, 0.076, 0.4136], ["H", "4e", 0.2386, 0.1369, 0.2532], ["H", "4e", 0.3632, 0.642, 0.0606], ["Pb", "4e", 0.4614, 0.1166, 0.8798], ["C", "4e", 0.0746, 0.649, 0.1755], ["C", "4e", 0.2283, 0.601, 0.084], ["C", "4e", 0.3394, 0.529, 0.1788], ["O", "4e", 0.335, 0.0394, 0.6093], ["O", "4e", 0.4346, 0.5383, 0.3275], ["Br", "4e", 0.0429, 0.5981, 0.6255], ["Br", "4e", 0.3917, 0.2477, 0.6317]], "relaxed_in": "r²SCAN+rVV10", "starting_structure": "a measured one from the Crystallography Open Database"}, "ground_state": {"method": "r²SCAN+rVV10", "program": "dft", "energy_above_hull_meV_per_atom": 86, "magnetic_order": "none"}, "run_times": {"this_property": ["r²SCAN+rVV10 single point with band energies, 6 runs (64 atoms, 12 k-points): from 20 s (bands at 32 k-points) to 90 s (bands at 320 k-points) on 16 vCPUs, summing to 6.0 min.", "BoltzTraP2, band interpolation and Boltzmann transport (64 atoms, 8 bands, 602 irreducible k-points): 15 s on 4 vCPUs (AMD EPYC).", "Together these used 97 vCPU-minutes."]}}